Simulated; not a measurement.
{"fragment": "Rh", "formula": "Rh", "covered_by": "B*, 24 in the cell, or 23.8 a nm²", "face": "Rh(111)", "about": "Part of a network of reactions for the thermal atomic layer deposition of Rh on itself. The slab was cut from the crystal at rev-vdW-DF2's lattice (a = 3.811 Å), and is 6.6 Å thick, with its lowest 50% of atoms held. In rev-vdW-DF2's tests of this slab with Cl, CO and an adatom, a finer k-mesh than the energies' moved an energy of adsorption by up to 0.01 eV (0.6%), a wider cell (where the site was the same) by 0.04 eV (2.1%), and more held layers by 0.06 eV (3.0%), where the percentages are of those energies' mean size. The clean slab has no moment in rev-vdW-DF2, but r²SCAN+rVV10 has a magnetic state that is 3 meV an atom lower, which isn't used.", "method": "Plane-wave PAW DFT in our DFT code. rev-vdW-DF2 made the structures and vibrations, from starts that learned potentials proposed, and r²SCAN+rVV10, optB88-vdW and RPBE are single points on those structures. optB88-vdW is close kin to rev-vdW-DF2, so their agreement shows little. RPBE has no dispersion, so it binds large fragments too weakly, to the slab and to each other. A star marks what is adsorbed. Energies are electronic, with no zero-point energy unless they say so. PET-MAD ran with D3 dispersion. The slab is Rh64, with its lowest 32 atoms held, in a cell of 1.01 nm² by 22.5 Å, with a dipole correction. Its k-mesh is 2×2 shifted for structures and 3×3 shifted for energies, which are extrapolated from a Gaussian smearing of 0.2 eV. Each energy had a search for lower electronic states. rev-vdW-DF2's also tested for a magnet, and the other methods have spin only where it found one. In a bond or a structure the slab's atoms are marked (s) and the layer's (l), and z is from the slab's highest atom under the layer alone. Atoms count as bonded within 1.22 times the sum of their covalent radii plus 0.1 Å, and hollows of different stacking aren't told apart. Wavenumbers are with the slab held still, so by the reduced mass the stretch of a bond to one of its atoms is too low, by up to about half where that atom is much the lighter. The layer is held still too, so the stretch of a heavy atom's bond to one of its light atoms can be several times too low. The layer serves as the surface. Its atoms stay near their places in the lowest arrangement found in which all touch the slab, and none of the slab's moves by over about 1.8 Å. Each energy is taken against that layer alone. Whatever the equation names is added to the whole layer. Whether such a layer would form, or last at a process's temperature, isn't tested here.", "the_layer_alone_in_rev-vdW-DF2": {"copies_by_their_bonds": {"B to 3 Rh": 8, "B to 6 Rh": 6, "B to 4 Rh": 4, "B to 2 Rh": 3, "B to 5 Rh": 2, "B to 1 Rh": 1}, "contacts_of_bonding_length_between_copies": {"B–B": 23}, "copies_under_a_slab_atom": 8, "it_rebuilds_the_face": "It moves atoms of the slab by up to about 1.7 Å."}, "known_errors": ["Against 9 binding energies of H, O and small molecules on Ru, Rh and Ir, derived from measurements, the mean absolute error was 0.33 eV (29% of the mean size) in rev-vdW-DF2, 0.49 (43%) in r²SCAN+rVV10, 0.33 (29%) in optB88-vdW and 0.29 (25%) in RPBE. In rev-vdW-DF2, all of them were too strong. RPBE's error is mostly that of NH₃ and two alkanes, which it binds too weakly or not at all. In rev-vdW-DF2, 7 differences between them of over 0.2 eV (0.61 on average) were 25% off, and 100% had the right sign. So rev-vdW-DF2 missed our pass mark (0.2 eV and 25%, with differences under 50% off and 85% right in sign). Trends between faces are barely tested. No measured case had a halogen, a precursor or a large ligand, or was on Mo or a compound.", "That check is of clean faces. Among spectators only two values were checked, water's binding among O on Ru and CO's barrier to burning among O on Rh (with 0.44 of a layer, against the measured 0.5), and the mean absolute error was 0.18 eV (20% of the mean size) in rev-vdW-DF2, 0.33 (37%) in r²SCAN+rVV10, 0.18 (21%) in optB88-vdW and 0.27 (30%) in RPBE. These are too few for a pass.", "A lower arrangement may exist. A fragment that is no step's reactant has seldom had such a start.", "Of 161 random states and tops on covered faces, a search twice as long from another seed found one lower by over 0.1 eV for 29 (18%), by 1.12 eV at most, and only a higher one for 25. It found one for 1 of the 2 that had none.", "In 14 random cases with no spin in the narrower cells, VASP's r²SCAN+rVV10 gave the saddles' heights over their two ends within 0.008 eV of this program's on average (1.0% of their mean size), and 0.04 eV at worst."], "search": "The learned potential PET-MAD relaxed 32 starts. Another learned potential relaxed the lowest again, with more starts. DFT relaxed 5 of the proposed structures.", "reaction": "Rh(solid) → Rh*", "its_energy_eV": {"covered": {"rev-vdW-DF2": -0.19, "r²SCAN+rVV10": -0.28, "optB88-vdW": -0.19, "RPBE": -0.38, "range": "0.19 eV, 73% of their mean size (0.09 eV without RPBE)", "signs": "agree"}, "clean": {"rev-vdW-DF2": 1.55, "r²SCAN+rVV10": 1.62, "optB88-vdW": 1.47, "RPBE": 1.36}}, "rise_from_the_clean_face_eV": {"rev-vdW-DF2": -1.74, "r²SCAN+rVV10": -1.9, "optB88-vdW": -1.66, "RPBE": -1.74, "range": "0.24 eV, 14% of their mean size (0.24 eV without RPBE)", "signs": "agree"}, "in_rev-vdW-DF2": {"bonded": "Rh to 4 B and 1 Rh", "bonded_on_the_clean_face": "Rh to 3 Rh", "bonds_to_the_slab_Å": {"Rh1–B(l)": [1.94, 2.02, 2.02, 2.3], "Rh1–Rh(s)": [3.0]}, "bader_charge_e": -0.29, "work_function_eV": {"the_layer_alone": 5.39, "with_it": 5.04}, "wavenumbers_cm-1": "155 170 219", "structure_Å": "Rh1 0.00 0.00 1.66; Rh(s) 0.29 -0.44 -1.29; B(l) -1.56 1.23 1.30; B(l) -0.20 2.18 0.95; B(l) -1.02 -0.98 0.34; B(l) 1.24 0.78 0.27"}, "doubts": ["Some of these results are doubtful; see the notes after them."], "notes_on_the_results": {"doubts": ["Rh* moves distant atoms of the slab or the layer by up to 1.26 Å, so its energy may include a change of the face itself.", "In rev-vdW-DF2 3 of 5 starts of Rh* didn't stay as they were. The lowest of those moved an atom of the surface by 1.6 Å, 0.38 eV below the given state, which may be short-lived."]}, "run_times": ["a search for a fragment's layers with the learned potential PET-MAD (88 atoms): 3,239 s on 16 vCPUs (AMD EPYC).", "anneals by molecular dynamics, and relaxations with a learned potential, and not DFT (88 atoms): 125 s on one shared H100.", "relaxations with a learned potential, and not DFT, 2 runs (88 to 89 atoms): 2 to 10 s each on one shared H100.", "rev-vdW-DF2 relaxation of a slab in our DFT code, 10 runs (88 to 89 atoms): 79 to 635 s each on 16 vCPUs (AMD EPYC, Intel Xeon).", "rev-vdW-DF2 single point on a slab in our DFT code, with a search for lower electronic states, 6 runs (88 to 89 atoms): 32 to 993 s each on 16 vCPUs (AMD EPYC, Intel Xeon).", "a search for a fragment's poses with the learned potential PET-MAD (89 atoms): 422 s on 16 vCPUs (Intel Xeon).", "r²SCAN+rVV10 single point on a slab in our DFT code, with a search for lower electronic states, 3 runs (88 to 89 atoms): 117 to 187 s each on 16 vCPUs (AMD EPYC).", "optB88-vdW single point on a slab in our DFT code, with a search for lower electronic states, 3 runs (88 to 89 atoms): 54 to 76 s each on 16 vCPUs (AMD EPYC).", "RPBE single point on a slab in our DFT code, with a search for lower electronic states, 3 runs (88 to 89 atoms): 40 to 128 s each on 16 vCPUs (AMD EPYC, Intel Xeon).", "rev-vdW-DF2 force constants of an adsorbate by finite differences in our DFT code (89 atoms): 104 s on 16 vCPUs (AMD EPYC)."]}